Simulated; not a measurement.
{"formula": "Cs4Mn3SnBr12", "space_group": "Im-3m", "property": "magnetic ground state among collinear orders", "method": {"name": "r²SCAN+U+rVV10 (U = 1.7 eV on Mn)", "program": "dft", "known_error": "On oxides and halides with a U in our tests, it told rightly whether a magnet has a net moment or is an antiferromagnet in 158 of 184, missed measured ordered moments by 0.3 μB on average, and gave an order to 10 of 11 that really have none. Its competing phases and elements may have used any of our builds. Put on one zero, their energies agreed within 0.13 meV per atom in nine of ten, but about one magnetic run in fifty ended in another state."}, "notes": ["The moments are spins alone, and a site's is that within a sphere whose radius is about 0.4 of its atom's shortest bond.", "The values with spin–orbit coupling rest on a further run, with no atom moved and the spins started along c. All the others leave it out.", "In our tests on five chlorides and bromides, the gap in r²SCAN with a U was up to 1.5 eV too narrow."], "caution": "Some of these results are doubtful; see the notes after them.", "values": {"magnetic_order": "antiferromagnetic", "kind_of_order_is_decided_in_this_method": true, "net_moment_μB_per_formula_unit": 0.0, "site_moments_μB": {"Mn": [4.5, -4.5]}, "with_spin_orbit": {"sizes_of_spin_moments_μB": {"Mn": 4.5}}, "without_it_on_the_same_k_points": {"sizes_of_spin_moments_μB": {"Mn": 4.5}}, "list_of_orders": [{"order": "the ground state's order (spins opposed in all of the Mn–Mn pairs at 5.48 Å)", "energy_meV_per_magnetic_atom": -15.4}, {"order": "spins opposed in 2/3 of the Mn–Mn pairs at 5.48 Å", "energy_meV_per_magnetic_atom": -9.4}, {"order": "parallel spins", "energy_meV_per_magnetic_atom": 0}]}, "structure": {"cell": {"a": 10.952}, "sites": [["Cs", "8c", 0.25, 0.25, 0.25], ["Mn", "6b", 0, 0.5, 0.5], ["Sn", "2a", 0, 0, 0], ["Br", "12d", 0.25, 0, 0.5], ["Br", "12e", 0.262, 0, 0]], "relaxed_in": "r²SCAN+U+rVV10 (U = 1.7 eV on Mn)", "starting_structure": "a calculated one from the Alexandria database"}, "ground_state": {"method": "r²SCAN+U+rVV10", "program": "dft", "energy_above_hull_meV_per_atom": 24}, "notes_on_the_results": {"notes": ["By their coarse meshes of k-points, the list's energies can be several meV off.", "Spins are opposed in all of the Mn–Mn pairs at 5.48 Å and in none at 7.74 Å. The spins form alternating (111) layers, 3.2 Å apart. The pairs that Br bridges at over 140° are Mn–Br–Mn at 5.48 Å (180°), all opposed.", "This is the lowest state found from three collinear starts. The list's distances and energies, per Mn, are from rougher runs with fewer k-points, on the structure relaxed from parallel spins. With the full k-points, and relaxed only where that promised a gain, this state lies 14.9 meV per Mn below parallel spins. Relaxing this order promised next to no gain, so its structure is the one to which the parallel start relaxed."]}}